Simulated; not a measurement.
{"series": "recombinative desorption, as the crystal changes (reaction: SiH₃* + H* → SiH₄(g); face: (0001); cover of the other sites: H; site: two neighbouring top atoms)", "what_changes": "the crystal", "about": "These values are gathered from the members' own records, and the series may have further members that aren't given here. A pair of members is compared in the methods that have both. The methods disagree on it if two put it in opposite orders, each by more than any stated margin, and it's otherwise too close to tell if one is within that margin. Signs are counted likewise. A percentage is null where the mean size is within the margin. Agreement between methods doesn't show that they're right.", "quantities": [{"quantity": "the reaction energy, in eV", "methods_and_checks": ["Plane-wave PAW DFT on slabs in the DFT code, with no zero-point terms. A learned potential proposed the structures, r²SCAN+rVV10 converged them, and any other method is a single point on those. This sort of step missed our check against measurements. Against 6 measured barriers to the desorption of H₂ from Si, Ge and diamond, and of HCl and HBr from Ge, with zero-point terms added and the lowest of our mechanisms for each, r²SCAN+rVV10 was off by 0.33 eV on average (15% of their mean size), and too high in 4. On the same structures the error was 0.34 eV (15%) in HSE06-D3(BJ), 0.43 eV (19%) in rev-vdW-DF2, 0.49 eV (21%) in RPBE. Of 8 differences over 0.3 eV between those cases, r²SCAN+rVV10 had the right sign in 8, and was off by 0.63 eV (39%) on average. Most of the references rest on desorption peaks with an assumed prefactor, and are uncertain by about 15%. The largest misses, on diamond, are each for one mechanism. RPBE has no dispersion term, so can put a state that dispersion binds, as it does a large adsorbed molecule, far too high. The methods' agreement is therefore also counted without it."], "members": [{"member": "AlN, at two neighbouring top atoms (Al–SiH₃ and Al–H), with one top atom in four uncovered", "r²SCAN+rVV10": 3.03, "HSE06-D3(BJ)": 3.37, "rev-vdW-DF2": 2.85, "RPBE": 2.24, "ωB97M-V": 3.38}, {"member": "GaN, at two neighbouring top atoms (Ga–SiH₃ and Ga–H), with one top atom in four uncovered", "note": "Its own record lists a doubt.", "r²SCAN+rVV10": 2.57, "HSE06-D3(BJ)": 2.85, "rev-vdW-DF2": 2.4, "RPBE": 1.81}, {"member": "InN, at two neighbouring top atoms (In–SiH₃ and In–H), with one top atom in four uncovered", "note": "Its own record lists a doubt. One of its states has partly filled levels, and so no true spin state.", "r²SCAN+rVV10": 1.15, "HSE06-D3(BJ)": 1.41, "rev-vdW-DF2": 0.83, "RPBE": 0.5}], "agreement": {"margin": 0.03, "all methods but RPBE": {"on_each_member's_sign": {"agree": 3, "disagree": 0}, "on_each_pair's_order": {"agree": 3, "disagree": 0}}, "all methods": {"on_each_member's_sign": {"agree": 3, "disagree": 0}, "on_each_pair's_order": {"agree": 3, "disagree": 0}}, "HSE06-D3(BJ) against r²SCAN+rVV10": {"on_each_member's_sign": {"agree": 3, "disagree": 0}, "on_each_pair's_order": {"agree": 3, "disagree": 0}, "mean_difference": 0.293, "mean_absolute_difference_as_percent_of_the_mean_size": 13.0, "mean_absolute_difference_in_changes_between_members_as_percent_of_their_mean_size": 4.3}, "rev-vdW-DF2 against r²SCAN+rVV10": {"on_each_member's_sign": {"agree": 3, "disagree": 0}, "on_each_pair's_order": {"agree": 3, "disagree": 0}, "mean_difference": -0.223, "mean_absolute_difference_as_percent_of_the_mean_size": 9.9, "mean_absolute_difference_in_changes_between_members_as_percent_of_their_mean_size": 8.0}, "RPBE against r²SCAN+rVV10": {"on_each_member's_sign": {"agree": 3, "disagree": 0}, "on_each_pair's_order": {"agree": 3, "disagree": 0}, "mean_difference": -0.733, "mean_absolute_difference_as_percent_of_the_mean_size": 32.6, "mean_absolute_difference_in_changes_between_members_as_percent_of_their_mean_size": 7.4}}}]}